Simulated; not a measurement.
{"formula": "CaFe2AmO6", "space_group": "P2_1", "property": "electric field gradients and quadrupole couplings", "method": {"name": "r²SCAN+U (U = 2.5 eV on Fe)", "program": "dft", "known_error": "In our tests on 74 crystals, none a known magnet or with a U, 83 quadrupole couplings lay typically 10% from the measured ones, but small ones can be far off, and in four salts with nearly degenerate d orbitals Fe's Mössbauer splittings were mostly 1.6 to 3 times too large."}, "notes": ["The gradients are for atoms at rest. Vzz is the tensor's principal value of largest size. A coupling is the size of eQVzz/h, for the isotope's tabulated quadrupole moment Q (Stone, IAEA, INDC(NDS)-0833, 2021). A site's number counts its element's sites in the structure's order.", "Spin–orbit coupling is left out, which can move the gradients at and beside Am. In our tests it moved some heavy elements' by next to nothing, and Bi's in Bi₂Se₃ by over half.", "The gradients are those of the magnetic state, whose order, uneven filling of the orbitals or slight distortion can give a site a gradient or an asymmetry that the structure's symmetry forbids. Where it makes a site's atoms differ, the largest is given. An NQR line leaves out the hyperfine field of that order, which would split it.", "The remaining notes are on the crystal's structure and ground state.", "Nearly all the compounds of Am from which the hull is built are copies of like elements' compounds, so a missing competing phase is likelier than usual.", "A partly filled 5f shell has several states in r²SCAN, and a calculation can end in one that is up to 0.1 eV per atom above the lowest, with another gap and another ranking of the magnetic orders. An order of the 5f electrons can distort a crystal far more here than it really does: in our tests it strained a cubic one by 3.5%. In our tests against measurement, r²SCAN bound trivalent americium too weakly, by about 0.8 eV for each Am atom, and tetravalent by 0.4. So it can make americium divalent where it really isn't.", "The ground state's moments on americium are the spins alone, without the orbital moments that spin–orbit coupling brings. In trivalent americium, the usual kind, the orbital moment cancels the spin, so americium may really have no moment.", "r²SCAN puts the filled 5f levels of americium too high and the empty ones too low, so the real gap may be much wider than r²SCAN's, as it was by 1.5 to 2 eV in our tests of three dioxides.", "With spin–orbit coupling a gap in r²SCAN+U is usually too narrow, so it needn't be nearer the real one than the gap without.", "r²SCAN+U can choose the wrong magnetic order, or give one to a crystal that really has none."], "caution": "Some of these results are doubtful; see the notes after them.", "structure": {"cell": {"a": 5.354, "b": 7.681, "c": 5.617, "beta": 90.02}, "sites": [["Ca", "2a", 0.0194, 0, 0.4411], ["Fe", "2a", 0.0068, 0.2421, 0.9924], ["Fe", "2a", 0.4963, 0.2436, 0.5077], ["Am", "2a", 0.4869, 0.9653, 0.9288], ["O", "2a", 0.1204, 0.5014, 0.9638], ["O", "2a", 0.2056, 0.8117, 0.7184], ["O", "2a", 0.2093, 0.1927, 0.7086], ["O", "2a", 0.2957, 0.8115, 0.2084], ["O", "2a", 0.314, 0.1966, 0.192], ["O", "2a", 0.396, 0.4982, 0.451]], "relaxed_in": "r²SCAN+U (U = 2.5 eV on Fe)", "starting_structure": "a guess, made by putting other elements into another crystal's structure, with its cell estimated from like compounds, by learned potentials and a fit to DFT's volumes"}, "values": {"sites": {"Ca": {"Vzz_1e21_V_per_m2": -2.44, "asymmetry": 0.84, "isotope": "43Ca", "quadrupole_coupling_size_MHz": 2.41, "highest_NQR_line_MHz": 0.477}, "Fe1": {"Vzz_1e21_V_per_m2": -2.03, "asymmetry": 0.18}, "Fe2": {"Vzz_1e21_V_per_m2": -1.84, "asymmetry": 0.42}, "Am": {"Vzz_1e21_V_per_m2": null}, "O1": {"Vzz_1e21_V_per_m2": -4.46, "asymmetry": 0.73, "Vzz_axis": "along c", "isotope": "17O", "quadrupole_coupling_size_MHz": 2.76, "highest_NQR_line_MHz": 0.765}, "O2": {"Vzz_1e21_V_per_m2": -5.38, "asymmetry": 0.38, "Vzz_axis": "at 73° to its shortest bond (to Fe)", "isotope": "17O", "quadrupole_coupling_size_MHz": 3.33, "highest_NQR_line_MHz": 0.974}, "O3": {"Vzz_1e21_V_per_m2": 4.59, "asymmetry": 0.63, "Vzz_axis": "at 13° to its shortest bond (to Fe)", "isotope": "17O", "quadrupole_coupling_size_MHz": 2.84, "highest_NQR_line_MHz": 0.798}, "O4": {"Vzz_1e21_V_per_m2": 3.49, "asymmetry": 0.94, "Vzz_axis": "at 21° to its shortest bond (to Fe)", "isotope": "17O", "quadrupole_coupling_size_MHz": 2.16, "highest_NQR_line_MHz": 0.577}, "O5": {"Vzz_1e21_V_per_m2": 4.12, "asymmetry": 0.28, "Vzz_axis": "at 26° to its shortest bond (to Fe)", "isotope": "17O", "quadrupole_coupling_size_MHz": 2.55, "highest_NQR_line_MHz": 0.754}, "O6": {"Vzz_1e21_V_per_m2": -4.01, "asymmetry": 0.82, "Vzz_axis": "at 68° to its shortest bond (to Fe)", "isotope": "17O", "quadrupole_coupling_size_MHz": 2.48, "highest_NQR_line_MHz": 0.675}}}, "ground_state": {"method": "r²SCAN+U", "program": "dft", "energy_above_hull_meV_per_atom": 55, "magnetic_order": "antiferromagnetic"}, "notes_on_the_results": {"notes": ["In 10²¹ V/m², Vzz comes out as +33.5 (asymmetry 0.52) at Am. That isn't given as a value, since the f shell may be partly filled, and this calculation can't be relied on for which of its orbitals are filled.", "By Löwdin's projections, O1's p orbital along the axis of Vzz holds 1.73 electrons, and the two across it 1.64 each on average; O2's p orbital along the axis of Vzz holds 1.75 electrons, and the two across it 1.64 each on average; O3's p orbital along the axis of Vzz holds 1.65 electrons, and the two across it 1.72 each on average. These counts move charge from anions to cations, so they compare only between sites with like neighbours, and to about 0.03 electron. In our tests an imbalance of under 0.2 electron followed the gradient poorly.", "Where the asymmetry is near 1, Vzz's sign and axis say little.", "The remaining notes are on the crystal's structure and ground state.", "The crystal's relaxation began in space group P-1 with 20 atoms in the primitive cell, and didn't keep that symmetry."]}, "run_times": {"this_property": ["r²SCAN+U single point with electric field gradients (20 atoms, 180 k-points, spin-polarised): 2.8 min on 16 vCPUs (Intel Xeon).", "r²SCAN+U single point (20 atoms, 180 k-points, spin-polarised): 3.2 min on 16 vCPUs (Intel Xeon).", "Together these used 96 vCPU-minutes."]}}